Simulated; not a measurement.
{"formula": "C15H17AgN2O2S", "space_group": "P-1", "property": "Bader charges", "method": {"name": "r²SCAN+rVV10, with Bader's analysis of the density", "program": "our DFT code", "known_error": "In our tests on over 100 crystals, our DFT code's and VASP's mean charges of an element differed by 0.01 e in the median, and by about 0.3 e at most, in perchlorates, where our DFT code's match a calculation with all the electrons."}, "notes": ["Sites are numbered by element in the order of the structure's list, and are given only where an element's atoms differ by 0.05 e or more.", "A Bader charge is not an oxidation state: in a salt it's usually smaller, and in an alloy it also counts how the atoms share the space.", "Our own script averages the atoms' charges, and gives any maximum of the density on a bond between two like atoms of a non-metal or metalloid to those atoms.", "The remaining notes are on the crystal's structure and ground state.", "r²SCAN+rVV10 puts Cu's and Ag's filled d levels too high, so such a compound's gap is typically 0.6 to 1.1 eV too narrow, and can close."], "values": {"mean_charges_e": {"Ag": 0.57, "C": 0.07, "O": -1.4, "N": -1.4, "H": 0.05, "S": 3.17}, "charges_of_unlike_sites_e": {"C1": -0.05, "C2": 0.0, "C3": 0.95, "C4": 0.01, "C5": 0.52, "C6": -0.02, "C7": -0.01, "C8": -0.04, "C9": -0.02, "C10": -0.2, "C11": -0.01, "C12": -0.02, "C13": -0.03, "C14": -0.03, "C15": 0.0, "N1": -1.29, "N2": -1.5, "H1": 0.1, "H2": 0.05, "H3": 0.03, "H4": 0.01, "H5": 0.04, "H6": 0.07, "H7": 0.1, "H8": 0.05, "H9": 0.04, "H10": 0.04, "H11": 0.02, "H12": 0.07, "H13": 0.04, "H14": 0.01, "H15": 0.03, "H16": 0.07, "H17": 0.03}, "mean_basin_volumes_Å3": {"Ag": 26.2, "C": 10.0, "O": 17.0, "N": 12.6, "H": 6.5, "S": 5.6}}, "structure": {"cell": {"a": 7.856, "b": 8.093, "c": 12.259, "alpha": 96.24, "beta": 95.49, "gamma": 108.18}, "sites": [["Ag", "1a", 0, 0, 0], ["Ag", "1d", 0.5, 0, 0], ["C", "2i", 0.0127, 0.5767, 0.1649], ["C", "2i", 0.0387, 0.2002, 0.4218], ["C", "2i", 0.1272, 0.7358, 0.874], ["C", "2i", 0.135, 0.5709, 0.8299], ["C", "2i", 0.159, 0.3934, 0.0765], ["C", "2i", 0.1623, 0.5596, 0.1191], ["C", "2i", 0.1551, 0.809, 0.5775], ["C", "2i", 0.1921, 0.7107, 0.4872], ["C", "2i", 0.2965, 0.5512, 0.7814], ["C", "2i", 0.3001, 0.9067, 0.6601], ["C", "2i", 0.3586, -0.002, 0.2664], ["C", "2i", 0.3651, 0.7072, 0.4758], ["C", "2i", 0.4029, 0.5996, 0.3799], ["C", "2i", 0.4948, 0.1922, 0.4423], ["C", "2i", 0.4777, 0.9058, 0.6505], ["O", "2i", 0.0854, 0.0375, 0.7669], ["O", "2i", 0.4132, 0.1766, 0.8213], ["N", "2i", 0.0172, 0.25, 0.079], ["N", "2i", 0.2716, 0.8913, 0.8774], ["H", "2i", 0.0076, 0.7058, 0.1961], ["H", "2i", 0.0548, 0.0717, 0.4251], ["H", "2i", 0.0912, 0.2441, 0.347], ["H", "2i", 0.1216, 0.2916, 0.4934], ["H", "2i", 0.08, 0.6333, 0.4244], ["H", "2i", 0.2696, 0.3719, 0.0369], ["H", "2i", 0.2796, 0.6719, 0.1154], ["H", "2i", 0.2442, 0.0387, 0.2862], ["H", "2i", 0.2839, 0.5608, 0.6928], ["H", "2i", 0.3219, 0.8566, 0.2661], ["H", "2i", 0.2787, 0.5173, 0.328], ["H", "2i", 0.3101, 0.4234, 0.7912], ["H", "2i", 0.3585, 0.1915, 0.4502], ["H", "2i", 0.3806, 0.0214, 0.1817], ["H", "2i", 0.4202, 0.6552, 0.8199], ["H", "2i", 0.4869, 0.6833, 0.328], ["H", "2i", 0.5234, 0.4858, 0.5918], ["S", "2i", 0.2619, 0.0163, 0.7854]], "relaxed_in": "r²SCAN+rVV10", "starting_structure": "a measured one from the Crystallography Open Database"}, "ground_state": {"method": "r²SCAN+rVV10", "program": "our DFT code", "energy_above_hull_meV_per_atom": 203, "magnetic_order": "none"}, "notes_on_the_results": {"notes": ["The basins leave out 3% of the cell, where the density is under 0.001 electrons per bohr³.", "The remaining notes are on the crystal's structure and ground state.", "Its volume ends 7% smaller than in the measured structure from which it began. The calculation leaves out thermal and zero-point expansion."]}, "run_times": {"this_property": ["Our DFT code, r²SCAN+rVV10 single point with Bader charges (76 atoms, 64 k-points): 38 s on 16 vCPUs (AMD EPYC)."]}}